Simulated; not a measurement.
{"formula": "Na4YSc3Se8", "space_group": "R-3m", "property": "effective masses", "method": {"name": "r²SCAN without spin–orbit coupling or phonons, as the bare bands' conductivity masses, averaged over each edge's carriers at 300 K", "program": "The DFT code and BoltzTraP2 26.3.1", "known_error": "In our tests against HSE06 with spin–orbit coupling, r²SCAN's mean masses were 8% off for the electrons of 12 semiconductors and 13% off for the holes of nine, which were mostly too light."}, "notes": ["A carrier's mass is the harmonic mean over directions.", "The distance to the next band is the least at one k-point, among the states within 0.1 eV of the edge.", "Spin–orbit coupling splits a degenerate valence top, and can make the holes' density-of-states mass lighter.", "The calculated cell is nearly 4 copies of a smaller one. That folds the bands, so the next band can be the same one, brought from another wavevector.", "The remaining notes are on the crystal's structure and ground state.", "The gap in r²SCAN is typically 20 to 30% too narrow, by our tests."], "structure": {"cell": {"a": 7.962, "c": 20.681}, "sites": [["Na", "3a", 0, 0, 0], ["Na", "9e", 0.5, 0, 0], ["Y", "3b", 0, 0, 0.5], ["Sc", "9d", 0.5, 0, 0.5], ["Se", "6c", 0, 0, 0.2393], ["Se", "18h", 0.1614, 0.8386, 0.0921]], "relaxed_in": "r²SCAN", "starting_structure": "a calculated one from the Alexandria database"}, "values": {"electron_mass_mₑ": 0.82, "electron_masses_by_direction_mₑ": {"in the ab plane": 0.7, "along c": 1.3}, "electron_density_of_states_mass_mₑ": 1.5, "effective_density_of_conduction_states_at_300_K_per_cm3": 4.7e+19, "distance_to_the_next_conduction_band_eV": 0.0, "hole_mass_mₑ": 0.65, "hole_masses_by_direction_mₑ": {"in the ab plane": 0.45, "along c": 4.4}, "hole_density_of_states_mass_mₑ": 1.4, "effective_density_of_valence_states_at_300_K_per_cm3": 4.3e+19, "distance_to_the_next_valence_band_eV": 0.0}, "ground_state": {"method": "r²SCAN", "program": "dft", "energy_above_hull_meV_per_atom": 8, "magnetic_order": "none"}, "notes_on_the_results": {"notes": ["Two bands meet at the conduction bottom, to within 5 meV.", "Two bands meet at the valence top, to within 5 meV."]}, "run_times": {"this_property": ["r²SCAN single point with band energies (16 atoms, 3×3×3 k-mesh, bands at 24 k-points): 23 s on 4 vCPUs (Intel Xeon).", "r²SCAN single point with band energies, 5 runs (16 atoms, 3×3×3 k-mesh): from 10 s (bands at 237 k-points) to 51 s (bands at 320 k-points) on 16 vCPUs, summing to 2.5 min.", "BoltzTraP2, band interpolation and Boltzmann transport (16 atoms, 6 bands, 484 irreducible k-points): 20 s on 4 vCPUs (AMD EPYC).", "Together these used 43 vCPU-minutes."]}}